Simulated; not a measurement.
{"material": "amorphous Si₅₈Mg₄₂ oxynitride with 26% N", "nominal_atomic_percent": {"Mg": 17.51, "N": 15.16, "O": 43.14, "Si": 24.18}, "how_its_cells_were_made": "The learned potential PET-MAD-S 1.6 cooled 6 melts of about 101 atoms (starting temperature 3800 to 4100 K) at 83 to 90 K/ps, with its pressure corrected to DFT's, to 45% of their starting temperature, and then to 300 K in a few ps. VASP, in r²SCAN+rVV10 without spin, then relaxed each glass's atoms and volume at 0 K. Springs kept the hot anions from pairing. So fast a quench leaves more disorder than a real glass has, and the composition may really crystallise or unmix.", "cell": "Number 2 of 6. One cell's values scatter about the glass's.", "atoms_in_the_cell": {"Mg": 17, "N": 14, "O": 42, "Si": 23}, "structure": {"method": "A learned potential's quench, last relaxed in r²SCAN+rVV10 by our DFT code.", "cubic_cell_side_angstrom": 10.316, "positions_angstrom": {"Mg": [[0.41, 5.11, 7.44], [7.9, 0.72, 7.48], [5.27, 0.52, 10.24], [8.75, 0.85, 2.96], [3.29, 4.53, 5.27], [6.71, 5.42, 6.94], [8.45, 7.45, 7.81], [10.09, 9.54, 5.53], [2.83, 10.1, 5.51], [0.98, 7.36, 0.11], [2.16, 8.15, 7.47], [6.76, 7.14, 2.77], [9.71, 1.47, 10.18], [2.59, 0.07, 9.28], [4.83, 8.12, 8.59], [8.5, 4.71, 2.11], [2.13, 5.76, 2.39]], "N": [[9.47, 3.5, 9.89], [3.71, 4.56, 2.39], [7.07, 8.06, 0.93], [4.06, 4.05, 8.81], [5.16, 2.62, 3.55], [8.72, 6.58, 3.32], [5.67, 3.25, 0.89], [5.39, 5.72, 0.28], [7.65, 7.06, 5.91], [2.41, 2.94, 4.3], [8.78, 8.86, 9.2], [9.99, 0.76, 8.15], [3.51, 9.77, 7.49], [1.03, 0.92, 5.7]], "O": [[2.55, 6.02, 4.37], [3.46, 6.84, 8.19], [0.07, 6.3, 5.49], [3.09, 1.83, 1.96], [9.77, 8.14, 1.25], [4.4, 0.1, 4.19], [1.85, 8.37, 5.47], [10.3, 8.4, 7.17], [0.76, 1.14, 2.94], [5.84, 0.59, 1.83], [1.29, 8.89, 9.19], [2.67, 7.21, 1.13], [9.42, 9.28, 3.66], [6.51, 8.61, 4.01], [2.46, 9.64, 2.0], [3.76, 1.57, 9.7], [6.56, 7.04, 8.65], [6.1, 0.34, 8.44], [8.6, 0.19, 1.04], [8.17, 9.7, 6.08], [4.76, 8.53, 2.41], [8.05, 5.66, 0.14], [5.13, 1.41, 6.24], [2.02, 2.21, 7.99], [6.46, 5.25, 2.68], [8.75, 5.41, 7.9], [1.19, 0.87, 0.33], [4.8, 5.19, 6.52], [7.83, 2.26, 6.3], [0.71, 5.71, 9.38], [7.81, 2.58, 2.38], [1.87, 3.5, 10.26], [4.09, 9.16, 10.25], [0.38, 4.97, 1.6], [2.27, 4.91, 6.96], [0.91, 7.42, 3.22], [10.24, 3.21, 6.78], [5.75, 9.02, 6.48], [6.82, 4.06, 8.78], [6.75, 0.64, 4.05], [8.38, 4.63, 5.3], [9.77, 2.62, 4.34]], "Si": [[5.22, 4.81, 1.76], [5.04, 0.05, 7.22], [1.4, 7.02, 4.73], [3.5, 3.01, 3.01], [5.6, 9.78, 3.16], [3.5, 8.57, 1.34], [7.07, 8.63, 5.59], [2.93, 2.85, 9.22], [3.65, 5.31, 7.69], [0.69, 1.74, 7.18], [8.96, 3.14, 5.68], [5.47, 4.17, 9.77], [0.53, 4.42, 0.07], [6.74, 6.73, 10.26], [10.18, 9.38, 8.48], [1.03, 2.0, 4.35], [6.24, 2.27, 2.18], [8.36, 4.56, 9.25], [5.43, 1.39, 4.66], [9.71, 7.89, 2.87], [8.45, 8.96, 0.51], [8.76, 6.2, 4.96], [1.87, 0.81, 1.76]]}}, "density": {"method": "The volume that VASP's r²SCAN+rVV10 gave after the learned potential's quench.", "known_error": "It was 4% from the measured density (root mean square) in 45 oxide glasses and dense films.", "g_per_cm3": 2.91}, "thermal_conductivity": {"method": "Calculated by the harmonic theory of Allen and Feldman, in r²SCAN+rVV10 without spin, by our plane-wave PAW DFT code. That relaxed the cell's atoms again at its volume, to 0.003 eV/Å, and found its force constants by perturbation theory, at 500 eV and Γ. They were interpolated to 4×4×4 wavevectors, with the long-ranged forces of the Born charges. A mode's diffusivity sums its couplings to the others by the heat flux, and we gave that sum's delta function a Gaussian's standard deviation of 1.5 meV, which is four spacings of the lower half of the modes. The modes have Bose–Einstein statistics, and the structure is frozen at every temperature. Anharmonicity, the long free paths of sound waves, any electrons' heat and a film's interfaces are left out.", "known_error": "It usually reads low, and it failed its check on films. For about 55 bulk oxide glasses at room temperature, it gave a median 0.8 of the measured value, and 0.65 to 1.1 for eight in ten. About a quarter of those were measured as diffusivities, which we multiplied by our own heat capacities. For 19 oxide and nitride films the median was 0.8 too, but that range was 0.5 to 1.6, and it predicted the changes between one laboratory's films no better than assuming none. In–Zn and In–Ga–Zn oxides read 0.45 to 0.75, and no oxide of Hf or Zr could be checked. Other temperatures are nearly unchecked, and the cold values can be much lower still, as Si₃N₄'s was at 100 K.", "at_300_k_w_per_m_k": 1.12, "along_x_y_and_z_at_300_k_w_per_m_k": [1.1, 1.14, 1.12], "by_temperature_w_per_m_k": {"100 K": 0.487, "150 K": 0.733, "200 K": 0.906, "250 K": 1.03, "300 K": 1.12, "400 K": 1.24, "500 K": 1.31, "600 K": 1.35}}, "dielectric_response": {"method": "Perturbation theory in r²SCAN+rVV10 by our DFT code, on a shifted 2×2×2 mesh, with the ions' part from the harmonic modes at Γ. One soft mode can dominate that part in a cell.", "known_error": "These weren't themselves checked against measurements. In 356 oxide cells both constants were a median 2% above those of a method in VASP, whose static constant erred by about 25% against measured oxides. That one was 1.6 to 1.8 times too high for five of nine films with much La or Zr, and only 0.4 to 0.6 of the four highest measured constants, those of Nb₂O₅, SrTa₂O₆, LaLuO₃ and a bismuth borate.", "electronic_dielectric_constant": 2.94, "static_dielectric_constant": 7.86, "mean_born_charges_e": {"Mg": 2.08, "N": -2.15, "O": -1.81, "Si": 3.08}}, "run_times": ["r²SCAN+rVV10 relaxation, perturbation theory with a field and Allen–Feldman sums in our DFT code (96 atoms): 328 s on 16 vCPUs (AMD EPYC)."]}